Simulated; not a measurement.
{"formula": "CuNbS3", "space_group": "Pnma", "property": "band gap", "method": {"name": "HSE06, without phonons or spin–orbit coupling, but for the values that name the coupling", "program": "dft", "known_error": "In our tests on nine compounds of Cu with an early transition metal, HSE06 was usually too wide, by 0.3 eV on average, and in two such oxides of Ag it was within 0.25."}, "notes": ["HSE06's band edges were sought on its k-mesh, at points where the ground state's bands lie at or near their edges, and where its own levels pointed to a narrower gap. So a place that symmetry doesn't fix is usually taken from those bands, and is only rough.", "Coordinates of k are in the reciprocal axes of the conventional cell."], "structure": {"cell": {"a": 9.542, "b": 3.512, "c": 11.926}, "sites": [["Cu", "4c", 0.2287, 0.25, 0.2132], ["Nb", "4c", 0.3944, 0.25, 0.8657], ["S", "4c", 0.277, 0.25, 0.3988], ["S", "4c", 0.4182, 0.25, 0.0986], ["S", "4c", 0.4157, 0.25, 0.6748]], "relaxed_in": "r²SCAN", "starting_structure": "a calculated one from the Open Quantum Materials Database"}, "values": {"band_gap_eV": 1.01, "gap_type": "indirect, but nearly direct", "valence_top_at": "near k = (0, 0.06, 0)", "conduction_bottom_at": "zone-boundary point k = (0, 0, 0.5)", "least_direct_gap_eV": 1.03, "least_direct_gap_at": "near k = (0, 0.05, 0)", "band_gap_with_spin_orbit_eV": 1.01}, "ground_state": {"method": "r²SCAN", "program": "dft", "energy_above_hull_meV_per_atom": 0, "band_gap_eV": 0.51, "magnetic_order": "none"}, "notes_on_the_results": {"notes": ["At their nearest, the two edges' k-points lie 0.28 Å⁻¹ apart.", "Spin–orbit coupling doesn't change the gap in r²SCAN on this structure, and so is taken not to change HSE06's."]}, "run_times": {"this_property": ["HSE06 single point with band energies (20 atoms, 48 k-points, bands at 5 k-points): 39 s on 32 vCPUs (AMD EPYC).", "r²SCAN+SOC single point with band energies (20 atoms, 48 k-points, with a search for the band edges over many further k-points): 35 s on 16 vCPUs (AMD EPYC).", "Together these used 30 vCPU-minutes.", "Of these, the runs added for a study of the band edges with spin–orbit coupling (methods run: r²SCAN+SOC) used 9.3 vCPU-minutes.", "A calculation may also rest on runs that weren't added for it."]}}